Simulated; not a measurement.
{"formula": "Ba3P6O6N8", "space_group": "P-3", "property": "point defect", "of": {"defect": "interstitial H"}, "method": {"name": "HSE06 supercell at one k-point, with the atoms held where r²SCAN left them after a search in PBEsol, and corrected for its size", "program": "VASP 6.6.1, with our DFT code for the band gap and the permittivities, and pydefect 0.10.1 for the correction", "known_error": "Hydrogen's levels were 0.09 eV from measured ones on average in eight semiconductors, though in wide gaps it came out deep where a shallow state is also seen."}, "notes": ["Charges from +1 to −1 were calculated, in a supercell of 69 atoms whose images lie 9.8 Å apart. There, at one mean-value k-point, away from Γ, VASP relaxed eleven defect structures with PBEsol, and then, with r²SCAN, the best at each charge that the defect held. A relaxation stops, often at its first step in the second functional, once it is predicted to gain under 4 meV more in the first or 8 meV in the second, and that gain is counted. One that runs out of steps may have up to 50 meV left. The size correction (after Kumagai and Oba) uses a static permittivity of 9.9 to 11.0 by axis.", "Only its likeliest places were calculated, so a lower one may have been missed. Only the nearest neighbours are listed, so longer bonds may be left out.", "The remaining notes are on the crystal's structure and ground state.", "The gap in r²SCAN is typically 20 to 30% too narrow, by our tests."], "caution": "Some of these results are doubtful; see the notes after them.", "structure": {"cell": {"a": 7.419, "c": 6.333}, "sites": [["Ba", "1a", 0, 0, 0], ["Ba", "2d", "1/3", "2/3", 0.1146], ["P", "6g", 0.1763, 0.4002, 0.6027], ["O", "6g", 0.0772, 0.3679, 0.8211], ["N", "2d", "1/3", "2/3", 0.5724], ["N", "6g", 0.0229, 0.3283, 0.4019]], "relaxed_in": "r²SCAN", "starting_structure": "a measured one from the Crystallography Open Database"}, "values": {"host_band_gap_eV": 6.03, "stable_charges": [1, -1], "transition_levels": [{"charges": "+1/-1", "above_valence_band_eV": 2.8, "below_conduction_band_eV": 3.22}]}, "ground_state": {"method": "r²SCAN", "program": "our DFT code", "energy_above_hull_meV_per_atom": 0, "magnetic_order": "none"}, "notes_on_the_results": {"notes": ["VASP then ran HSE06 on four of the defect's structures and on the perfect cell, with the atoms held. Those are the states that were stable in r²SCAN or might become so, and the hybrid hasn't tested any other charge. The valence-band top is the perfect cell's highest level, moved by r²SCAN's step from its k-point to the true top, and the gap of 6.0 eV is HSE06's by our DFT code.", "As the Fermi level rises through the gap, the defect's charge goes from +1 to −1. (+1/−1) lies 2.80 eV above the valence-band top and 3.22 eV below the conduction-band bottom. It takes more than one electron at once (negative U), and there the charge 0 lies 1.51 eV higher.", "Counting from the valence-band top, the study from r²SCAN's energies, in the same gap, has (+1/−1) at 2.72 eV.", "At a charge of +1, it has 1 N at 1.04 Å. At a charge of −1, it has 1 P at 1.42 Å, and one P atom has moved 0.9 Å towards it.", "HSE06 often makes so wide a gap too narrow, by a few tenths of an eV or, in the widest, by over 2 eV, so levels may lie further from one edge or both than is given, and one just inside the true gap may be missed."]}, "run_times": {"this_property": ["Our DFT code, r²SCAN single point (23 atoms, 36 k-points): 11 s on 4 vCPUs (AMD EPYC).", "Our DFT code, HSE06 single point with band energies (23 atoms, 18 k-points, bands at 2 k-points): 61 s on 16 vCPUs (AMD EPYC).", "Our DFT code, r²SCAN single point with band energies (23 atoms, 80 k-points, bands at 4 k-points): 15 s on 4 vCPUs (AMD EPYC).", "Our DFT code, r²SCAN DFPT Γ-point phonons, permittivity and Born charges with their ground state (23 atoms, 36 k-points, further k-points of its own for the field's response): 33 s on 16 vCPUs (AMD EPYC).", "pydefect, finite-size charge corrections, 19 runs: 2 to 5 s each on 4 vCPUs (AMD EPYC), summing to 58 s.", "Its runs, timed or not, include those on the perfect crystal, and the semilocal search for the defect's structures."]}}